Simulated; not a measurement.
{"formula": "AgZn5Al2", "space_group": "Pbam", "property": "orbital make-up of the electronic states", "method": {"name": "r²SCAN, with Löwdin's projections of the states", "program": "our DFT code", "known_error": "In our tests on 61 crystals, our DFT code and VASP agreed within 0.05 eV on a centre and 1 point on a share nine times in ten, but another choice of orbitals often changes a share by 10 to 60% of itself, and typically moves a centre by 0.1 eV, or by 0.3 for an early metal's d and 0.7 for a metal's p."}, "notes": ["Our DFT code projects the states on free atoms' orbitals, made orthogonal by Löwdin's method, and our own script averages over energy, so counts and shares are approximate.", "A shell's centre is the mean energy of the middle 80% of its filled states, over all its element's atoms, and its marks are the means around their 10% and 90% points. Its count includes its share of the bonds, so a formally empty shell has one too.", "In our tests against measurement (in arXiv:1505.05245 and arXiv:2007.11150), r²SCAN put the d states of Zn and Cd 1.6 to 3.2 eV too high.", "Energies are from the Fermi level, and states are counted down to −12 eV, or −17 for Zn 3d and Al 3p. A shell may have gaps between its marks, so its centre is a mean and needn't be a level. Weight in a distant band can pull a mark far out, and the centre too.", "Densities of states are of both spins, and are converged to about 5%, except beside narrow peaks and in dips. Those at the Fermi level are averaged over about 0.1 eV, so beside a steep edge they take in its tail."], "caution": "Some of these results are doubtful; see the notes after them.", "values": {"filled_shells": {"Ag 4d": {"electrons_per_atom": 9.8, "centre_eV": -5.84, "lower_mark_eV": -7.1, "upper_mark_eV": -4.6}, "Zn 3d": {"electrons_per_atom": 10.0, "centre_eV": -7.93, "lower_mark_eV": -8.4, "upper_mark_eV": -7.4}, "Al 3p": {"electrons_per_atom": 3.2, "centre_eV": -4.08, "lower_mark_eV": -8.5, "upper_mark_eV": -0.8}}, "states_at_the_fermi_level_per_eV_per_atom": 0.29, "mean_states_per_eV_per_atom_in_ranges_from_the_fermi_level": {"−1.5 to 0 eV": 0.3, "−0.3 to 0 eV": 0.3, "0 to 0.3 eV": 0.29, "0 to 1.5 eV": 0.28}, "shares_at_the_fermi_level_percent": {"Al 3p": 32, "Ag 4d": 3, "Zn 3d": 2, "the rest": 63}, "states_at_the_fermi_level_per_eV_per_atom_of_its_element": {"Ag 4d": 0.061, "Zn 3d": 0.011, "Al 3p": 0.36}}, "structure": {"cell": {"a": 5.428, "b": 11.561, "c": 3.872}, "sites": [["Ag", "2a", 0, 0, 0], ["Zn", "2c", 0, 0.5, 0], ["Zn", "4g", 0.0002, 0.2496, 0], ["Zn", "4h", 0.2448, 0.3713, 0.5], ["Al", "4h", 0.2469, 0.6269, 0.5]], "relaxed_in": "r²SCAN", "starting_structure": "a calculated one from the Alexandria database"}, "ground_state": {"method": "r²SCAN", "program": "our DFT code", "energy_above_hull_meV_per_atom": 62, "magnetic_order": "none"}, "notes_on_the_results": {"notes": ["Within 1.5 eV of the Fermi level the density of states, per eV and atom and averaged over about 0.1 eV, is highest (0.33) at −0.95 eV. Within 1.5 eV of the Fermi level it is lowest (0.26) at +1.30 eV.", "The rest of the states lies in shells that aren't named, such as most elements' outer s, or in no orbital, as between the atoms. At the Fermi level it is so large that the named shells are a poor description. Most metals' empty p shells aren't projected on, so their neighbours' counts and shares take in part of that weight."]}, "run_times": {"this_property": ["Our DFT code, r²SCAN single point with density of states (16 atoms, 189 k-points, 1,224-point k-mesh for the density of states): 32 s on 16 vCPUs (AMD EPYC)."]}}